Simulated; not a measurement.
{"formula": "Na2In2GeS6", "space_group": "Cc", "property": "formation and cohesive energy", "units": {"formation energy": "eV per atom", "cohesive energy": "eV per atom"}, "notes": ["The measured volume is a single paper's, mostly at room temperature, and other papers' can differ from it by 1 or 2%.", "These energies are for 0 K, without zero-point motion, and without spin–orbit coupling unless their method names it.", "The starting structure is a measured one from the Crystallography Open Database, with 22 atoms in the primitive cell.", "A method without structure_from relaxed the crystal itself. Its time sums all of its runs on this crystal, with any search of magnetic orders. A method with structure_from starts from that ground state, whose runs its time leaves out, and so does one with relaxed_again_from, which then relaxes the crystal by its own method. Runs on elements and free atoms, which many crystals share, are mostly left out too. Machines differ, so like runs' times can differ severalfold. K-points are counted before symmetry."], "calculated": {"the local density approximation": [{"method": "LDA", "program": "our DFT code", "notes": ["Its PAW files were made for PBE, and in tests two programs' LDA formation energies typically differed by 0.01 eV per atom, and by 0.02 in oxides."], "values": {"formation energy": -0.761}, "volume_above_measured_percent": -4.8, "vCPU_hours": 0.32, "longest_run": "Our DFT code, LDA single point (22 atoms, 24 k-points, spin-polarised): 33 s on 4 vCPUs (AMD EPYC)"}], "GGAs": [{"method": "BLYP", "program": "our DFT code", "values": {"formation energy": -0.807}, "volume_above_measured_percent": 13.2, "vCPU_hours": 0.32, "longest_run": "Our DFT code, BLYP single point (22 atoms, 24 k-points, spin-polarised): 34 s on 4 vCPUs (AMD EPYC)"}, {"method": "PBE", "program": "VASP 6.6.1", "values": {"formation energy": -0.758}, "volume_above_measured_percent": 6.6}, {"method": "PBE", "program": "our DFT code", "values": {"formation energy": -0.763}, "volume_above_measured_percent": 6.6, "vCPU_hours": 0.44, "longest_run": "Our DFT code, PBE single point (22 atoms, 75 k-points): 38 s on 16 vCPUs (AMD EPYC)"}, {"method": "PBEsol", "program": "our DFT code", "values": {"formation energy": -0.756}, "volume_above_measured_percent": 0.8, "vCPU_hours": 0.29, "longest_run": "Our DFT code, PBEsol single point (22 atoms, 75 k-points): 35 s on 4 vCPUs (AMD EPYC)"}, {"method": "PBEsol", "program": "VASP 6.6.1", "values": {"formation energy": -0.753}, "volume_above_measured_percent": 0.8}, {"method": "revPBE", "program": "our DFT code", "values": {"formation energy": -0.739}, "volume_above_measured_percent": 12.2, "vCPU_hours": 0.3, "longest_run": "Our DFT code, revPBE single point (22 atoms, 24 k-points, spin-polarised): 33 s on 4 vCPUs (AMD EPYC)"}, {"method": "RPBE", "program": "our DFT code", "values": {"formation energy": -0.742}, "volume_above_measured_percent": 13.2, "vCPU_hours": 0.45, "longest_run": "Our DFT code, RPBE relaxation (22 atoms, 24 k-points, 8 steps): 40 s on 16 vCPUs (AMD EPYC)"}], "GGAs with dispersion forces": [{"method": "BEEF-vdW", "program": "VASP 6.6.1", "values": {"formation energy": -0.788}, "volume_above_measured_percent": 6.7}, {"method": "optB86b-vdW", "program": "VASP 6.6.1", "values": {"formation energy": -0.788}, "volume_above_measured_percent": 0.6}, {"method": "optB88-vdW", "program": "VASP 6.6.1", "values": {"formation energy": -0.818}, "volume_above_measured_percent": 1.7}, {"method": "PBE+D3", "program": "our DFT code", "values": {"formation energy": -0.786}, "volume_above_measured_percent": -1.3, "vCPU_hours": 0.34, "longest_run": "Our DFT code, PBE+D3 single point (22 atoms, 24 k-points, spin-polarised): 36 s on 4 vCPUs (AMD EPYC)"}, {"method": "rev-vdW-DF2", "program": "VASP 6.6.1", "values": {"formation energy": -0.782}, "volume_above_measured_percent": 1.3}, {"method": "revPBE+D3", "program": "our DFT code", "values": {"formation energy": -0.803}, "volume_above_measured_percent": -3.5, "vCPU_hours": 0.43, "longest_run": "Our DFT code, revPBE+D3 single point (22 atoms, 24 k-points, spin-polarised): 36 s on 4 vCPUs (AMD EPYC)"}, {"method": "rVV10", "program": "VASP 6.6.1", "values": {"formation energy": -0.78}, "volume_above_measured_percent": 2.2}, {"method": "vdW-DF-cx", "program": "VASP 6.6.1", "values": {"formation energy": -0.773}, "volume_above_measured_percent": 0.6}, {"method": "vdW-DF2", "program": "VASP 6.6.1", "values": {"formation energy": -0.836}, "volume_above_measured_percent": 9.2}, {"method": "vdW-DF3-opt2", "program": "VASP 6.6.1", "values": {"formation energy": -0.779}, "volume_above_measured_percent": 0.2}], "meta-GGAs": [{"method": "LAK", "program": "VASP 6.6.1", "values": {"formation energy": -0.985}, "volume_above_measured_percent": 3.4}, {"method": "MS2", "program": "VASP 6.6.1", "values": {"formation energy": -0.826}, "volume_above_measured_percent": 2.2}, {"method": "revTPSS", "program": "VASP 6.6.1", "notes": ["In our tests this functional took one or more elements, which it isn't run on, to energies that seem too low by over 0.1 eV per atom. A compound could do the same."], "values": {"formation energy": -0.791}, "volume_above_measured_percent": 4.2}, {"method": "r²SCAN", "program": "our DFT code", "values": {"formation energy": -0.925, "cohesive energy": 3.52}, "volume_above_measured_percent": 2.7, "vCPU_hours": 0.54, "longest_run": "Our DFT code, r²SCAN single point with band energies (22 atoms, 24 k-points, bands at 50 k-points): 49 s on 16 vCPUs (Intel Xeon)"}, {"method": "r²SCAN", "program": "VASP 6.6.1", "values": {"formation energy": -0.928, "cohesive energy": 3.51}, "volume_above_measured_percent": 2.6}, {"method": "r²SCAN", "program": "ABINIT 10.8.3", "values": {"formation energy": -0.923}, "volume_above_measured_percent": 3.0}, {"method": "r²SCAN+D3", "program": "our DFT code", "values": {"formation energy": -0.93}, "volume_above_measured_percent": -0.7, "vCPU_hours": 0.59, "longest_run": "Our DFT code, r²SCAN+D3 relaxation (22 atoms, 24 k-points, 7 steps): 51 s on 16 vCPUs (AMD EPYC)"}, {"method": "r²SCAN+D4", "program": "our DFT code", "values": {"formation energy": -0.928}, "volume_above_measured_percent": 0.4, "vCPU_hours": 0.4, "longest_run": "Our DFT code, r²SCAN+D4 single point (22 atoms, 75 k-points): 24 s on 16 vCPUs (Intel Xeon)"}, {"method": "r²SCAN+rVV10", "program": "our DFT code", "values": {"formation energy": -0.915, "cohesive energy": 3.65}, "volume_above_measured_percent": -0.4, "vCPU_hours": 0.25, "H100_GPU_hours": 0.0023, "longest_run": "Our DFT code, r²SCAN+rVV10 single point (22 atoms, 75 k-points): 53 s on 4 vCPUs (Intel Xeon 6975P-C)"}, {"method": "SCAN", "program": "VASP 6.6.1", "values": {"formation energy": -0.91}, "volume_above_measured_percent": 1.3}], "hybrid functionals": [{"method": "B3LYP", "program": "our DFT code", "values": {"formation energy": -0.913}, "volume_above_measured_percent": 9.0, "vCPU_hours": 1.2, "longest_run": "Our DFT code, B3LYP relaxation (22 atoms, 15 k-points, 7 steps): 77 s on 16 vCPUs (AMD EPYC)"}, {"method": "HSE06", "program": "our DFT code", "values": {"formation energy": -0.868}, "volume_above_measured_percent": 4.2, "vCPU_hours": 0.93, "longest_run": "Our DFT code, HSE06 relaxation (22 atoms, 15 k-points, 5 steps): 58 s on 16 vCPUs (AMD EPYC)"}, {"method": "HSE06", "program": "VASP 6.6.1", "values": {"formation energy": -0.864}, "volume_above_measured_percent": 3.5}, {"method": "HSE06+D3", "program": "our DFT code", "values": {"formation energy": -0.89}, "volume_above_measured_percent": -4.5, "vCPU_hours": 0.89, "H100_GPU_hours": 0.0014, "longest_run": "Our DFT code, r²SCAN+rVV10 single point (22 atoms, 75 k-points): 53 s on 4 vCPUs (Intel Xeon 6975P-C)"}, {"method": "HSEsol", "program": "our DFT code", "values": {"formation energy": -0.867}, "volume_above_measured_percent": 0.3, "vCPU_hours": 3.7, "longest_run": "Our DFT code, HSEsol relaxation (22 atoms, 15 k-points, 4 steps): 8.9 min on 16 vCPUs (AMD EPYC)"}, {"method": "PBE0", "program": "our DFT code", "values": {"formation energy": -0.882}, "volume_above_measured_percent": 3.9, "vCPU_hours": 1.1, "longest_run": "Our DFT code, PBE0 relaxation (22 atoms, 15 k-points, 5 steps): 78 s on 16 vCPUs (AMD EPYC)"}, {"method": "r²SCAN0", "program": "our DFT code", "values": {"formation energy": -0.983}, "volume_above_measured_percent": 1.7, "vCPU_hours": 1.5, "longest_run": "Our DFT code, r²SCAN0 relaxation (22 atoms, 15 k-points, 6 steps): 2.0 min on 16 vCPUs (Intel Xeon)"}, {"method": "r²SCANh", "program": "our DFT code", "values": {"formation energy": -0.949}, "volume_above_measured_percent": 2.3, "vCPU_hours": 1.7, "longest_run": "Our DFT code, r²SCANh relaxation (22 atoms, 15 k-points, 6 steps): 97 s on 16 vCPUs (Intel Xeon)"}]}, "without_a_value": [{"methods": ["AM05 in VASP"], "why": "It ran, and gave no value of this that we count. Its report says: Elemental S couldn't be calculated in AM05, so there is no formation energy."}, {"methods": ["r²SCAN-L in VASP"], "why": "Our set-up doesn't run it."}, {"methods": ["OFR2 in VASP"], "why": "Our set-up doesn't run it."}], "notes_on_the_results": {"notes_on_several_methods": [{"methods": ["PBE+D3", "revPBE+D3", "rVV10", "r²SCAN+D3", "r²SCAN+D4", "HSE06+D3"], "note": "Its formation energy is from bcc Na (space group Im-3m), fcc In (space group Fm-3m, not its usual form), Ge (space group Fd-3m) and orthorhombic S₈ (space group Fddd)."}]}}